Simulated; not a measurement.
{"formula": "In7Sn3", "space_group": "C2/m", "property": "orbital make-up of the electronic states", "method": {"name": "r²SCAN, with Löwdin's projections of the states", "program": "our DFT code", "known_error": "In our tests on 61 crystals, our DFT code and VASP agreed within 0.05 eV on a centre and 1 point on a share nine times in ten, but another choice of orbitals often changes a share by 10 to 60% of itself, and typically moves a centre by 0.1 eV, or by 0.3 for an early metal's d and 0.7 for a metal's p."}, "notes": ["Our DFT code projects the states on free atoms' orbitals, made orthogonal by Löwdin's method, and our own script averages over energy, so counts and shares are approximate.", "A shell's centre is the mean energy of the middle 80% of its filled states, over all its element's atoms, and its marks are the means around their 10% and 90% points. Its count includes its share of the bonds, so a formally empty shell has one too.", "Energies are from the Fermi level, and states are counted down to −17 eV. A shell may have gaps between its marks, so its centre is a mean and needn't be a level. Weight in a distant band can pull a mark far out, and the centre too.", "Densities of states are of both spins, and are converged to about 5%, except beside narrow peaks and in dips. Those at the Fermi level are averaged over about 0.1 eV, so beside a steep edge they take in its tail.", "The rest of the states lies in shells that aren't named, such as most elements' outer s, or in no orbital, as between the atoms.", "These states are calculated without spin–orbit coupling, which would split In 5p and Sn 5p.", "The remaining notes are on the crystal's structure and ground state.", "r²SCAN puts grey tin, the reference for Sn, about 0.1 eV per atom too far below white tin, the metal (against the real difference in Mehl et al., arXiv:2010.07168). So a metal's formation energy can be about 0.1 eV too high for each Sn atom, as our fit to measured intermetallics also finds, with a wide scatter. That changes its energy above the hull only where elemental Sn is a competing phase."], "caution": "The crystal's structure or ground state is in some doubt; see the notes after the results.", "structure": {"cell": {"a": 18.284, "b": 4.365, "c": 7.18, "beta": 101.98}, "sites": [["In", "2a", 0, 0, 0], ["In", "4i", 0.1721, 0, 0.5249], ["In", "4i", 0.3675, 0, 0.7973], ["In", "4i", 0.4323, 0, 0.232], ["Sn", "2c", 0, 0, 0.5], ["Sn", "4i", 0.2636, 0, 0.1551]], "relaxed_in": "r²SCAN", "starting_structure": "a calculated one from the Alexandria database"}, "values": {"filled_shells": {"In 5s": {"electrons_per_atom": 1.3, "centre_eV": -4.67, "lower_mark_eV": -8.4, "upper_mark_eV": -1.1}, "In 5p": {"electrons_per_atom": 1.7, "centre_eV": -3.54, "lower_mark_eV": -8.3, "upper_mark_eV": -0.6}, "Sn 5s": {"electrons_per_atom": 1.5, "centre_eV": -6.84, "lower_mark_eV": -9.6, "upper_mark_eV": -2.2}, "Sn 5p": {"electrons_per_atom": 2.5, "centre_eV": -2.94, "lower_mark_eV": -7.1, "upper_mark_eV": -0.6}}, "states_at_the_fermi_level_per_eV_per_atom": 0.41, "mean_states_per_eV_per_atom_in_ranges_from_the_fermi_level": {"−1.5 to 0 eV": 0.47, "−0.3 to 0 eV": 0.44, "0 to 0.3 eV": 0.46, "0 to 1.5 eV": 0.46}, "shares_at_the_fermi_level_percent": {"In 5p": 49, "Sn 5p": 25, "In 5s": 19, "Sn 5s": 5, "the rest": 2}, "states_at_the_fermi_level_per_eV_per_atom_of_its_element": {"In 5s": 0.11, "In 5p": 0.29, "Sn 5s": 0.071, "Sn 5p": 0.34}}, "ground_state": {"method": "r²SCAN", "program": "our DFT code", "energy_above_hull_meV_per_atom": 74, "magnetic_order": "none"}, "notes_on_the_results": {"notes": ["Within 1.5 eV of the Fermi level the density of states, per eV and atom and averaged over about 0.1 eV, is highest (0.52) at +1.25 eV. Within 1.5 eV of the Fermi level it is lowest (0.40) at +0.70 eV.", "The remaining notes are on the crystal's structure and ground state.", "The crystal's relaxation moved far from the starting structure."]}, "run_times": {"this_property": ["Our DFT code, r²SCAN single point with density of states (10 atoms, 405 k-points, 2,560-point k-mesh for the density of states): 69 s on 16 vCPUs (AMD EPYC)."]}}